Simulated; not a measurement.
{"series": "Ions by the loss of MeCp from M(MeCp), in the gas", "what_changes": "the central atom, M", "about": "These values are gathered from the members' own records, and the series may have further members that aren't given here. A pair of members is compared in the methods that have both. The methods disagree on it if two put it in opposite orders, each by more than any stated margin, and it's otherwise too close to tell if one is within that margin. Signs are counted likewise. A percentage is null where the mean size is within the margin. Agreement between methods doesn't show that they're right.", "quantities": [{"quantity": "the threshold at 0 K of dissociative attachment, with the electron on what is lost, in eV", "methods_and_checks": ["A threshold is the least energy that an electron has to bring for the parts at rest, with no barrier or resonance calculated, and a negative one means that the step gives out energy. Single points in PySCF, in a triple-zeta basis with diffuse functions (quadruple zeta for CCSD(T)), on ωB97X-D3(BJ) structures, with a shared spin–orbit shift and, unless the value is vertical, zero-point energy. A member may never have been made. Each ion has the lowest form that any start reached. Other isomers weren't searched for, and may lie lower. Thresholds of attachment aren't checked against measurements."], "members": [{"member": "e⁻ + Li(MeCp) → Li + MeCp⁻", "ωB97M-V": 1.93, "PBE0-D3(BJ)": 1.8, "r²SCAN-D4": 1.78, "B2GP-PLYP-D3(BJ)": 1.84, "CCSD(T)": 1.9}, {"member": "e⁻ + Sc(MeCp) → Sc + MeCp⁻", "ωB97M-V": 1.71, "PBE0-D3(BJ)": 2.12, "r²SCAN-D4": 2.33, "B2GP-PLYP-D3(BJ)": 1.78, "CCSD(T)": 1.88}, {"member": "e⁻ + Y(MeCp) → Y + MeCp⁻", "note": "The methods disagree on the spin of Y(MeCp): the triplet is lower in r²SCAN-D4, by up to 0.20 eV. The relaxed Y(MeCp) is taken as the singlet in every method. One determinant may give only part of the spin–orbit lowering of the free Y, so thresholds that produce it may be too high.", "ωB97M-V": 2.37, "PBE0-D3(BJ)": 2.34, "r²SCAN-D4": 2.1, "B2GP-PLYP-D3(BJ)": 2.5, "CCSD(T)": 2.55}, {"member": "e⁻ + Zr(MeCp) → Zr + MeCp⁻", "note": "The methods disagree on the spin of Zr(MeCp): the doublet is lower in B2GP-PLYP-D3(BJ), by up to 0.07 eV. The relaxed Zr(MeCp) is taken as the quartet in every method. In B2GP-PLYP-D3(BJ), Zr(MeCp) slid away from the electronic state that it started in. Its own record has more doubts.", "ωB97M-V": 2.28, "PBE0-D3(BJ)": 2.8, "r²SCAN-D4": 2.69, "B2GP-PLYP-D3(BJ)": 2.25, "CCSD(T)": 2.32}, {"member": "e⁻ + Hf(MeCp) → Hf + MeCp⁻", "note": "In the reference determinant of CCSD(T), Hf(MeCp) is a mixture of spins (⟨S²⟩ is 0.96, against 0.75 for a pure doublet), which makes CCSD(T) and B2GP-PLYP-D3(BJ) less sure. One determinant may give only part of the spin–orbit lowering of the free Hf, so thresholds that produce it may be too high.", "ωB97M-V": 2.54, "PBE0-D3(BJ)": 2.67, "r²SCAN-D4": 2.69, "B2GP-PLYP-D3(BJ)": 2.62, "CCSD(T)": 2.68}, {"member": "e⁻ + Mo(MeCp) → Mo + MeCp⁻", "ωB97M-V": 0.63, "PBE0-D3(BJ)": 0.53, "r²SCAN-D4": 0.47, "B2GP-PLYP-D3(BJ)": 0.72, "CCSD(T)": 0.62}, {"member": "e⁻ + Mn(MeCp) → Mn + MeCp⁻", "ωB97M-V": 0.47, "PBE0-D3(BJ)": 0.93, "r²SCAN-D4": 1.24, "B2GP-PLYP-D3(BJ)": 0.59, "CCSD(T)": 0.81}, {"member": "e⁻ + Ru(MeCp) → Ru + MeCp⁻", "note": "CCSD(T) is unsure, since its triples move it by 0.62 eV for this value. One determinant may give only part of the spin–orbit lowering of the free Ru, so thresholds that produce it may be too high.", "ωB97M-V": 1.65, "PBE0-D3(BJ)": 1.48, "r²SCAN-D4": 1.57, "B2GP-PLYP-D3(BJ)": 1.76, "CCSD(T)": 1.75}, {"member": "e⁻ + Co(MeCp) → Co + MeCp⁻", "note": "ωB97M-V is 0.35 eV from CCSD(T) for this value, so the main value is unsure.", "ωB97M-V": 1.32, "PBE0-D3(BJ)": 1.12, "r²SCAN-D4": 1.21, "B2GP-PLYP-D3(BJ)": 1.19, "CCSD(T)": 1.67}, {"member": "e⁻ + Rh(MeCp) → Rh + MeCp⁻", "note": "The doublet of Rh lies too close to its quartet to be sure of its spin. One determinant may give only part of the spin–orbit lowering of the free Rh, so thresholds that produce it may be too high.", "ωB97M-V": 1.59, "PBE0-D3(BJ)": 1.43, "r²SCAN-D4": 1.52, "B2GP-PLYP-D3(BJ)": 1.49, "CCSD(T)": 1.59}, {"member": "e⁻ + Ir(MeCp) → Ir + MeCp⁻", "note": "The spin–orbit shift, which is only rough for a transition metal's ions, is 0.37 eV for this value.", "ωB97M-V": 1.22, "PBE0-D3(BJ)": 1.3, "r²SCAN-D4": 1.49, "B2GP-PLYP-D3(BJ)": 1.39, "CCSD(T)": 1.35}, {"member": "e⁻ + Ni(MeCp) → Ni + MeCp⁻", "note": "In r²SCAN-D4, Ni slid away from the electronic state that it started in.", "ωB97M-V": 1.19, "PBE0-D3(BJ)": 1.0, "r²SCAN-D4": 1.12, "B2GP-PLYP-D3(BJ)": 1.1, "CCSD(T)": 1.52}, {"member": "e⁻ + Pt(MeCp) → Pt + MeCp⁻", "note": "The singlet of Pt lies too close to its triplet to be sure of its spin.", "ωB97M-V": 0.73, "PBE0-D3(BJ)": 1.08, "r²SCAN-D4": 1.41, "B2GP-PLYP-D3(BJ)": 1.13, "CCSD(T)": 1.05}, {"member": "e⁻ + Ag(MeCp) → Ag + MeCp⁻", "ωB97M-V": -0.17, "PBE0-D3(BJ)": -0.21, "r²SCAN-D4": -0.13, "B2GP-PLYP-D3(BJ)": -0.13, "CCSD(T)": -0.15}, {"member": "e⁻ + Zn(MeCp) → Zn + MeCp⁻", "ωB97M-V": -1.07, "PBE0-D3(BJ)": -0.96, "r²SCAN-D4": -0.86, "B2GP-PLYP-D3(BJ)": -1.03, "CCSD(T)": -0.79}, {"member": "e⁻ + Al(MeCp) → Al + MeCp⁻", "ωB97M-V": 2.4, "PBE0-D3(BJ)": 2.33, "r²SCAN-D4": 2.29, "B2GP-PLYP-D3(BJ)": 2.27, "CCSD(T)": 2.28}, {"member": "e⁻ + Ga(MeCp) → Ga + MeCp⁻", "ωB97M-V": 1.89, "PBE0-D3(BJ)": 1.93, "r²SCAN-D4": 1.96, "B2GP-PLYP-D3(BJ)": 1.98, "CCSD(T)": 1.93}, {"member": "e⁻ + In(MeCp) → In + MeCp⁻", "ωB97M-V": 1.44, "PBE0-D3(BJ)": 1.45, "r²SCAN-D4": 1.48, "B2GP-PLYP-D3(BJ)": 1.57, "CCSD(T)": 1.49}], "agreement": {"margin": 0.05, "all methods": {"on_each_member's_sign": {"agree": 18, "disagree": 0}, "on_each_pair's_order": {"agree": 128, "disagree": 16, "too_close_to_tell": 9}}, "PBE0-D3(BJ) against ωB97M-V": {"on_each_member's_sign": {"agree": 18, "disagree": 0}, "on_each_pair's_order": {"agree": 138, "disagree": 8, "too_close_to_tell": 7}, "mean_difference": 0.0567, "mean_absolute_difference_as_percent_of_the_mean_size": 12.0, "mean_absolute_difference_in_changes_between_members_as_percent_of_their_mean_size": 24.7}, "r²SCAN-D4 against ωB97M-V": {"on_each_member's_sign": {"agree": 18, "disagree": 0}, "on_each_pair's_order": {"agree": 133, "disagree": 10, "too_close_to_tell": 10}, "mean_difference": 0.124, "mean_absolute_difference_as_percent_of_the_mean_size": 16.1, "mean_absolute_difference_in_changes_between_members_as_percent_of_their_mean_size": 32.7}, "B2GP-PLYP-D3(BJ) against ωB97M-V": {"on_each_member's_sign": {"agree": 18, "disagree": 0}, "on_each_pair's_order": {"agree": 145, "disagree": 2, "too_close_to_tell": 6}, "mean_difference": 0.05, "mean_absolute_difference_as_percent_of_the_mean_size": 7.7, "mean_absolute_difference_in_changes_between_members_as_percent_of_their_mean_size": 13.7}, "CCSD(T) against ωB97M-V": {"on_each_member's_sign": {"agree": 18, "disagree": 0}, "on_each_pair's_order": {"agree": 143, "disagree": 3, "too_close_to_tell": 7}, "mean_difference": 0.129, "mean_absolute_difference_as_percent_of_the_mean_size": 10.0, "mean_absolute_difference_in_changes_between_members_as_percent_of_their_mean_size": 15.9}}}, {"quantity": "the threshold at 0 K of dissociative ionisation, in eV", "methods_and_checks": ["A threshold is the least energy that an electron has to bring for the parts at rest, with no barrier or resonance calculated, and a negative one means that the step gives out energy. Single points in PySCF, in a triple-zeta basis with diffuse functions (quadruple zeta for CCSD(T)), on ωB97X-D3(BJ) structures, with a shared spin–orbit shift and, unless the value is vertical, zero-point energy. A member may never have been made. Each ion has the lowest form that any start reached. Other isomers weren't searched for, and may lie lower. The check that follows covers only the members that are marked as within it. On 16 measured thresholds of dissociative ionisation (of halomethanes, three hydrides and three carbonyls), ωB97M-V is off by a mean of 0.25 eV (2.1%), which passes the limit of 3% that was set beforehand, as do its trends."], "members": [{"member": "e⁻ + Li(MeCp) → Li⁺ + MeCp + 2 e⁻", "ωB97M-V": 8.89, "PBE0-D3(BJ)": 8.92, "r²SCAN-D4": 8.67, "B2GP-PLYP-D3(BJ)": 8.95, "CCSD(T)": 8.93}, {"member": "e⁻ + Sc(MeCp) → Sc⁺ + MeCp + 2 e⁻", "note": "In r²SCAN-D4, Sc⁺ slid away from the electronic state that it started in.", "ωB97M-V": 9.78, "PBE0-D3(BJ)": 10.0, "r²SCAN-D4": 9.96, "B2GP-PLYP-D3(BJ)": 9.9, "CCSD(T)": 10.1}, {"member": "e⁻ + Y(MeCp) → Y⁺ + MeCp + 2 e⁻", "note": "The methods disagree on the spin of Y(MeCp): the triplet is lower in r²SCAN-D4, by up to 0.20 eV. The relaxed Y(MeCp) is taken as the singlet in every method. The methods disagree on the spin of Y⁺: the triplet is lower in PBE0-D3(BJ) and r²SCAN-D4, by up to 0.10 eV. The relaxed Y⁺ is taken as the singlet in every method. Its own record has more doubts.", "ωB97M-V": 10.14, "PBE0-D3(BJ)": 10.14, "r²SCAN-D4": 9.77, "B2GP-PLYP-D3(BJ)": 10.28, "CCSD(T)": 10.32}, {"member": "e⁻ + Zr(MeCp) → Zr⁺ + MeCp + 2 e⁻", "note": "The methods disagree on the spin of Zr(MeCp): the doublet is lower in B2GP-PLYP-D3(BJ), by up to 0.07 eV. The relaxed Zr(MeCp) is taken as the quartet in every method. In B2GP-PLYP-D3(BJ), Zr(MeCp) slid away from the electronic state that it started in. Its own record has more doubts.", "ωB97M-V": 10.44, "PBE0-D3(BJ)": 10.67, "r²SCAN-D4": 10.55, "B2GP-PLYP-D3(BJ)": 10.42, "CCSD(T)": 10.6}, {"member": "e⁻ + Hf(MeCp) → Hf⁺ + MeCp + 2 e⁻", "note": "In the reference determinant of CCSD(T), Hf(MeCp) is a mixture of spins (⟨S²⟩ is 0.96, against 0.75 for a pure doublet), which makes CCSD(T) and B2GP-PLYP-D3(BJ) less sure. In ωB97M-V, Hf⁺ is a mixture of spins (⟨S²⟩ is 0.91, against 0.75 for a pure doublet), and no energy is corrected for that. Its own record has more doubts.", "ωB97M-V": 10.6, "PBE0-D3(BJ)": 10.79, "r²SCAN-D4": 10.74, "B2GP-PLYP-D3(BJ)": 10.77, "CCSD(T)": 10.77}, {"member": "e⁻ + Mo(MeCp) → Mo⁺ + MeCp + 2 e⁻", "ωB97M-V": 9.15, "PBE0-D3(BJ)": 9.27, "r²SCAN-D4": 9.45, "B2GP-PLYP-D3(BJ)": 9.34, "CCSD(T)": 9.36}, {"member": "e⁻ + Mn(MeCp) → Mn⁺ + MeCp + 2 e⁻", "ωB97M-V": 9.63, "PBE0-D3(BJ)": 9.6, "r²SCAN-D4": 9.7, "B2GP-PLYP-D3(BJ)": 9.61, "CCSD(T)": 9.87}, {"member": "e⁻ + Ru(MeCp) → Ru⁺ + MeCp + 2 e⁻", "note": "ωB97M-V is 0.48 eV from CCSD(T) for this value, so the main value is unsure. CCSD(T) is unsure, since its triples move it by 0.89 eV for this value. Its own record has more doubts.", "ωB97M-V": 10.14, "PBE0-D3(BJ)": 10.34, "r²SCAN-D4": 10.59, "B2GP-PLYP-D3(BJ)": 10.57, "CCSD(T)": 10.62}, {"member": "e⁻ + Co(MeCp) → Co⁺ + MeCp + 2 e⁻", "note": "ωB97M-V is 0.55 eV from CCSD(T) for this value, so the main value is unsure. CCSD(T) is unsure, since its triples move it by 0.65 eV for this value.", "ωB97M-V": 10.17, "PBE0-D3(BJ)": 10.29, "r²SCAN-D4": 10.69, "B2GP-PLYP-D3(BJ)": 10.26, "CCSD(T)": 10.72}, {"member": "e⁻ + Rh(MeCp) → Rh⁺ + MeCp + 2 e⁻", "note": "ωB97M-V is 0.38 eV from CCSD(T) for this value, so the main value is unsure. CCSD(T) is unsure, since its triples move it by 0.64 eV for this value. Its own record has more doubts.", "ωB97M-V": 10.3, "PBE0-D3(BJ)": 10.5, "r²SCAN-D4": 10.72, "B2GP-PLYP-D3(BJ)": 10.54, "CCSD(T)": 10.68}, {"member": "e⁻ + Ir(MeCp) → Ir⁺ + MeCp + 2 e⁻", "note": "The methods disagree on the spin of Ir⁺: the triplet is lower in ωB97M-V, by up to 0.13 eV. The relaxed Ir⁺ is taken as the quintet in every method. CCSD(T) is unsure, since its triples move it by 0.72 eV for this value. Its own record has more doubts.", "ωB97M-V": 11.69, "PBE0-D3(BJ)": 11.7, "r²SCAN-D4": 11.84, "B2GP-PLYP-D3(BJ)": 11.86, "CCSD(T)": 11.68}, {"member": "e⁻ + Ni(MeCp) → Ni⁺ + MeCp + 2 e⁻", "note": "ωB97M-V is 0.47 eV from CCSD(T) for this value, so the main value is unsure. CCSD(T) is unsure, since its triples move it by 0.60 eV for this value.", "ωB97M-V": 10.29, "PBE0-D3(BJ)": 10.38, "r²SCAN-D4": 10.9, "B2GP-PLYP-D3(BJ)": 10.4, "CCSD(T)": 10.76}, {"member": "e⁻ + Pt(MeCp) → Pt⁺ + MeCp + 2 e⁻", "note": "ωB97M-V is 0.56 eV from CCSD(T) for this value, so the main value is unsure. CCSD(T) is unsure, since its triples move it by 0.61 eV for this value.", "ωB97M-V": 11.0, "PBE0-D3(BJ)": 11.61, "r²SCAN-D4": 12.09, "B2GP-PLYP-D3(BJ)": 11.71, "CCSD(T)": 11.56}, {"member": "e⁻ + Ag(MeCp) → Ag⁺ + MeCp + 2 e⁻", "note": "ωB97M-V is 0.37 eV from CCSD(T) for this value, so the main value is unsure.", "ωB97M-V": 8.7, "PBE0-D3(BJ)": 8.97, "r²SCAN-D4": 9.16, "B2GP-PLYP-D3(BJ)": 9.08, "CCSD(T)": 9.06}, {"member": "e⁻ + Zn(MeCp) → Zn⁺ + MeCp + 2 e⁻", "ωB97M-V": 9.96, "PBE0-D3(BJ)": 9.88, "r²SCAN-D4": 10.07, "B2GP-PLYP-D3(BJ)": 9.91, "CCSD(T)": 10.24}, {"member": "e⁻ + Al(MeCp) → Al⁺ + MeCp + 2 e⁻", "ωB97M-V": 9.66, "PBE0-D3(BJ)": 9.96, "r²SCAN-D4": 9.96, "B2GP-PLYP-D3(BJ)": 9.8, "CCSD(T)": 9.91}, {"member": "e⁻ + Ga(MeCp) → Ga⁺ + MeCp + 2 e⁻", "ωB97M-V": 9.41, "PBE0-D3(BJ)": 9.52, "r²SCAN-D4": 9.63, "B2GP-PLYP-D3(BJ)": 9.58, "CCSD(T)": 9.56}, {"member": "e⁻ + In(MeCp) → In⁺ + MeCp + 2 e⁻", "ωB97M-V": 8.8, "PBE0-D3(BJ)": 8.82, "r²SCAN-D4": 8.89, "B2GP-PLYP-D3(BJ)": 8.96, "CCSD(T)": 8.9}], "agreement": {"margin": 0.05, "all methods": {"on_each_member's_sign": {"agree": 18, "disagree": 0}, "on_each_pair's_order": {"agree": 126, "disagree": 17, "too_close_to_tell": 10}}, "PBE0-D3(BJ) against ωB97M-V": {"on_each_member's_sign": {"agree": 18, "disagree": 0}, "on_each_pair's_order": {"agree": 142, "disagree": 3, "too_close_to_tell": 8}, "mean_difference": 0.145, "mean_absolute_difference_as_percent_of_the_mean_size": 1.6, "mean_absolute_difference_in_changes_between_members_as_percent_of_their_mean_size": 19.3}, "r²SCAN-D4 against ωB97M-V": {"on_each_member's_sign": {"agree": 18, "disagree": 0}, "on_each_pair's_order": {"agree": 132, "disagree": 11, "too_close_to_tell": 10}, "mean_difference": 0.257, "mean_absolute_difference_as_percent_of_the_mean_size": 3.3, "mean_absolute_difference_in_changes_between_members_as_percent_of_their_mean_size": 39.3}, "B2GP-PLYP-D3(BJ) against ωB97M-V": {"on_each_member's_sign": {"agree": 18, "disagree": 0}, "on_each_pair's_order": {"agree": 138, "disagree": 5, "too_close_to_tell": 10}, "mean_difference": 0.177, "mean_absolute_difference_as_percent_of_the_mean_size": 1.9, "mean_absolute_difference_in_changes_between_members_as_percent_of_their_mean_size": 20.9}, "CCSD(T) against ωB97M-V": {"on_each_member's_sign": {"agree": 18, "disagree": 0}, "on_each_pair's_order": {"agree": 137, "disagree": 5, "too_close_to_tell": 11}, "mean_difference": 0.272, "mean_absolute_difference_as_percent_of_the_mean_size": 2.7, "mean_absolute_difference_in_changes_between_members_as_percent_of_their_mean_size": 22.0}}}, {"quantity": "the threshold at 0 K of dissociative attachment, with the electron on what remains, in eV", "methods_and_checks": ["A threshold is the least energy that an electron has to bring for the parts at rest, with no barrier or resonance calculated, and a negative one means that the step gives out energy. Single points in PySCF, in a triple-zeta basis with diffuse functions (quadruple zeta for CCSD(T)), on ωB97X-D3(BJ) structures, with a shared spin–orbit shift and, unless the value is vertical, zero-point energy. A member may never have been made. Each ion has the lowest form that any start reached. Other isomers weren't searched for, and may lie lower. Thresholds of attachment aren't checked against measurements."], "members": [{"member": "e⁻ + Li(MeCp) → Li⁻ + MeCp", "ωB97M-V": 3.07, "PBE0-D3(BJ)": 2.86, "r²SCAN-D4": 2.84, "B2GP-PLYP-D3(BJ)": 3.06, "CCSD(T)": 2.94}, {"member": "e⁻ + Zr(MeCp) → Zr⁻ + MeCp", "note": "The methods disagree on the spin of Zr(MeCp): the doublet is lower in B2GP-PLYP-D3(BJ), by up to 0.07 eV. The relaxed Zr(MeCp) is taken as the quartet in every method. In B2GP-PLYP-D3(BJ), Zr(MeCp) slid away from the electronic state that it started in. Its own record has more doubts.", "ωB97M-V": 3.59, "PBE0-D3(BJ)": 3.75, "r²SCAN-D4": 3.52, "B2GP-PLYP-D3(BJ)": 3.71, "CCSD(T)": 3.66}, {"member": "e⁻ + Mo(MeCp) → Mo⁻ + MeCp", "ωB97M-V": 1.62, "PBE0-D3(BJ)": 1.73, "r²SCAN-D4": 1.65, "B2GP-PLYP-D3(BJ)": 1.81, "CCSD(T)": 1.57}, {"member": "e⁻ + Ru(MeCp) → Ru⁻ + MeCp", "note": "One determinant may give only part of the spin–orbit lowering of the free Ru⁻, so thresholds that produce it may be too high.", "ωB97M-V": 2.31, "PBE0-D3(BJ)": 2.25, "r²SCAN-D4": 2.23, "B2GP-PLYP-D3(BJ)": 2.55, "CCSD(T)": 2.37}, {"member": "e⁻ + Co(MeCp) → Co⁻ + MeCp", "ωB97M-V": 1.92, "PBE0-D3(BJ)": 1.8, "r²SCAN-D4": 1.8, "B2GP-PLYP-D3(BJ)": 1.98, "CCSD(T)": 2.26}, {"member": "e⁻ + Rh(MeCp) → Rh⁻ + MeCp", "note": "One determinant may give only part of the spin–orbit lowering of the free Rh⁻, so thresholds that produce it may be too high.", "ωB97M-V": 2.19, "PBE0-D3(BJ)": 2.06, "r²SCAN-D4": 2.01, "B2GP-PLYP-D3(BJ)": 2.18, "CCSD(T)": 2.11}, {"member": "e⁻ + Ir(MeCp) → Ir⁻ + MeCp", "ωB97M-V": 1.43, "PBE0-D3(BJ)": 1.43, "r²SCAN-D4": 1.4, "B2GP-PLYP-D3(BJ)": 1.54, "CCSD(T)": 1.35}, {"member": "e⁻ + Ni(MeCp) → Ni⁻ + MeCp", "ωB97M-V": 1.73, "PBE0-D3(BJ)": 1.54, "r²SCAN-D4": 1.64, "B2GP-PLYP-D3(BJ)": 1.76, "CCSD(T)": 1.99}, {"member": "e⁻ + Pt(MeCp) → Pt⁻ + MeCp", "ωB97M-V": 0.6, "PBE0-D3(BJ)": 0.73, "r²SCAN-D4": 0.83, "B2GP-PLYP-D3(BJ)": 0.81, "CCSD(T)": 0.58}, {"member": "e⁻ + Ag(MeCp) → Ag⁻ + MeCp", "ωB97M-V": 0.34, "PBE0-D3(BJ)": 0.21, "r²SCAN-D4": 0.15, "B2GP-PLYP-D3(BJ)": 0.38, "CCSD(T)": 0.23}, {"member": "e⁻ + Al(MeCp) → Al⁻ + MeCp", "ωB97M-V": 3.68, "PBE0-D3(BJ)": 3.37, "r²SCAN-D4": 3.21, "B2GP-PLYP-D3(BJ)": 3.62, "CCSD(T)": 3.51}, {"member": "e⁻ + Ga(MeCp) → Ga⁻ + MeCp", "note": "One determinant may give only part of the spin–orbit lowering of the free Ga⁻, so thresholds that produce it may be too high.", "ωB97M-V": 3.32, "PBE0-D3(BJ)": 3.15, "r²SCAN-D4": 3.04, "B2GP-PLYP-D3(BJ)": 3.46, "CCSD(T)": 3.33}, {"member": "e⁻ + In(MeCp) → In⁻ + MeCp", "note": "One determinant may give only part of the spin–orbit lowering of the free In⁻, so thresholds that produce it may be too high.", "ωB97M-V": 2.8, "PBE0-D3(BJ)": 2.62, "r²SCAN-D4": 2.53, "B2GP-PLYP-D3(BJ)": 3.0, "CCSD(T)": 2.84}], "agreement": {"margin": 0.05, "all methods": {"on_each_member's_sign": {"agree": 13, "disagree": 0}, "on_each_pair's_order": {"agree": 75, "disagree": 3}}, "PBE0-D3(BJ) against ωB97M-V": {"on_each_member's_sign": {"agree": 13, "disagree": 0}, "on_each_pair's_order": {"agree": 76, "disagree": 2}, "mean_difference": -0.0846, "mean_absolute_difference_as_percent_of_the_mean_size": 6.6, "mean_absolute_difference_in_changes_between_members_as_percent_of_their_mean_size": 13.1}, "r²SCAN-D4 against ωB97M-V": {"on_each_member's_sign": {"agree": 13, "disagree": 0}, "on_each_pair's_order": {"agree": 76, "disagree": 1, "too_close_to_tell": 1}, "mean_difference": -0.135, "mean_absolute_difference_as_percent_of_the_mean_size": 7.9, "mean_absolute_difference_in_changes_between_members_as_percent_of_their_mean_size": 15.2}, "B2GP-PLYP-D3(BJ) against ωB97M-V": {"on_each_member's_sign": {"agree": 13, "disagree": 0}, "on_each_pair's_order": {"agree": 76, "disagree": 1, "too_close_to_tell": 1}, "mean_difference": 0.0969, "mean_absolute_difference_as_percent_of_the_mean_size": 5.0, "mean_absolute_difference_in_changes_between_members_as_percent_of_their_mean_size": 9.1}, "CCSD(T) against ωB97M-V": {"on_each_member's_sign": {"agree": 13, "disagree": 0}, "on_each_pair's_order": {"agree": 76, "disagree": 2}, "mean_difference": 0.0108, "mean_absolute_difference_as_percent_of_the_mean_size": 5.0, "mean_absolute_difference_in_changes_between_members_as_percent_of_their_mean_size": 13.0}}}]}